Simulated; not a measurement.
{"material": "amorphous SiO₂/largely crystalline HfO₂ with an oxide layer of 50% Mg and 50% Po, at 10.9×10¹⁴ cations/cm²", "family": "thinner and thicker dipole layers between amorphous silica and largely crystalline hafnia", "design": {"dopant": "Mg", "codopant": "Po", "share": 50, "cations": 12}, "added_cations_1e14_per_cm2": {"Mg": 5.44, "Po": 5.44}, "method": "Learned potentials made this structure. NEP89 quenched the two films, and PET-MAD relaxed them, and then, with every mass set to 25 u, melted the middle of the stack at 5000 K, held it at 3200 K for 4.5 ps, cooled it to 1400 K in 9 ps and then to 100 K, and relaxed it. r²SCAN at 500 eV (PAW, Γ point, dipole correction) then relaxed it for up to 12 steps, towards 0.12 eV/Å. Atoms tagged 0 stayed where the potentials put them, and those tagged 2 moved as one body. The undoped stacks' and crystalline oxides' values were calculated beforehand in the DFT code, with the same PAW files. A threshold shift is the vacuum step of a blank, which is the same stack with a layer of HfO₂, less this stack's. The blank's layer has as many cations as this one. What HSE06 adds to the blank is taken from a blank with eight. No cell was tested for whether bonds still join the silica to the hafnia.", "check_against_measurements": "At this dose the method failed its check. With La, Al and Y, mean shifts from the blank were 0.37 V off, where predicting no shift gives 0.29, though the three came out in the measured order. From the stack with no layer, which wasn't the check's zero, they were 0.20 V off. The measured values were interpolated or scaled from other doses, and the other elements and quantities are unchecked at this one. Measured with Mg alone, in other stacks: −0.2 V (Ritzenthaler et al., ICICDT 2015) and −0.5 V (Sato et al., VLSI Symposium 2008), both at unknown doses. No measured shift was compared for Po.", "limits": "There is no silicon channel, gate metal or fixed charge, and the layer was put at the interface by hand. The potentials have no explicit long-range electrostatics. PET-MAD's energies favour large dipoles more than r²SCAN's do, so it probably exaggerates differences between layers. The slab's free faces can set its gap. The melt's height is fixed by an assumed volume for each oxide, which the added thickness mostly repeats.", "note": "This is one small glass. Its step scatters from glass to glass by 0.6 to 1.2 V, depending on the layer, so only the mean of many is a prediction. A state's shares are as the DFT code divides it among the atoms, and another division would give other shares.", "zero_of_the_shifts": "The blank only adds HfO₂ to HfO₂, which should shift nothing, yet its vacuum step lies 0.41 ± 0.05 V from that of the stack with no layer, for an unknown cause. So the zero of these shifts is unsure by about that much, and those from the blank were mostly more negative than the measured ones.", "threshold_shift_of_all_cells_V": {"mean": -0.661, "standard_error": 0.072, "cells": 127, "mean_from_the_stack_with_no_layer": -0.252}, "r2SCAN": {"vacuum_step_hafnia_less_silica_eV": -1.254, "slab_gap_eV": 3.291, "highest_filled_state_shares": {"O": 0.93, "Si": 0.0, "Hf": 0.06, "Po": 0.01, "Mg": 0.0}, "lowest_empty_state_shares": {"O": 0.46, "Si": 0.0, "Hf": 0.06, "Po": 0.47, "Mg": 0.01}, "threshold_shift_V": -0.295, "largest_force_left_eV_per_angstrom": 0.06, "dopants": {"Mg": {"effective_coordination_number": 4.24, "oxygen_bond_angstrom": 2.002, "share_of_its_oxygens_on_Si": 0.38, "share_of_its_oxygens_on_Hf": 0.54}, "Po": {"effective_coordination_number": 3.66, "oxygen_bond_angstrom": 2.077, "share_of_its_oxygens_on_Si": 0.19, "share_of_its_oxygens_on_Hf": 0.62}}, "Si_O_Si_bridges": 43, "oxygens_on_one_Si": 11, "O_O_bonds": 0}, "structure_from_the_learned_potentials": {"cell_angstrom": [10.5, 10.5, 30.0], "elements": "O Si O Si O O O Si O O Si Si O O Si Si O Si O Si O O O O O O Si O O Si Si O Si O O O O O O O O O Si O Si Si Si Si O O O O O O O O Si Si O O O O Si Si O O Si O O O O Si O O Hf O Hf O O O O O O O Hf Hf O Hf O O O O O O O O O O O Hf O Hf O O O Hf Hf O Hf O Hf O O O O Hf O O O O O Hf Hf Hf O Hf O Hf O O O O O Hf Hf O Hf Hf Hf O Hf O Hf O O O O Po Mg O O O O Po O Mg Mg O O Mg Po O Mg Po O Po O O O O Po O O Mg", "tags": "100110101110011100010110001110011100100000011001011110001000101100111110121121111111111222122111222222212111222122212121222111112221211222211122111111111111111111111111111111", "positions_angstrom": [[3.688, 8.485, 10.861], [8.084, 5.656, 6.573], [2.458, 1.23, 7.769], [0.191, 1.461, 12.154], [4.308, 6.222, 9.862], [4.621, 7.228, 5.478], [2.356, 3.143, 9.848], [8.967, 0.831, 7.157], [3.723, 6.486, 12.318], [6.068, 8.222, 10.565], [2.517, 3.415, 11.469], [7.81, 8.662, 6.774], [7.625, 8.585, 8.408], [8.401, 6.77, 10.587], [2.088, 6.364, 12.113], [6.717, 9.294, 9.568], [8.011, 5.58, 8.201], [2.859, 3.557, 5.74], [8.404, 7.239, 6.246], [7.601, 6.418, 11.951], [5.014, 1.647, 7.216], [5.819, 0.963, 12.32], [4.904, 5.173, 20.937], [6.356, 9.006, 6.142], [0.539, 3.223, 7.938], [4.599, 8.04, 7.941], [6.721, 1.369, 11.061], [9.268, 4.36, 10.167], [6.0, 6.13, 11.773], [5.016, 5.669, 5.892], [3.93, 6.607, 8.368], [7.43, 10.487, 10.466], [1.229, 7.384, 9.226], [1.719, 4.784, 11.917], [9.648, 1.973, 6.209], [4.716, 5.544, 7.47], [1.993, 0.408, 10.056], [10.43, 6.488, 8.925], [6.643, 5.344, 5.808], [5.637, 10.237, 8.731], [2.336, 6.854, 8.125], [2.965, 3.714, 7.351], [6.07, 1.26, 8.363], [7.653, 2.607, 11.464], [4.782, 7.2, 11.08], [10.417, 3.417, 6.419], [4.815, 8.59, 6.412], [6.664, 7.843, 14.292], [9.85, 0.458, 8.452], [10.22, 0.532, 10.904], [0.167, 0.57, 13.485], [1.764, 2.068, 12.154], [1.525, 7.104, 10.791], [3.967, 4.629, 5.145], [7.546, 1.38, 7.715], [0.984, 8.976, 9.017], [6.952, 9.864, 16.328], [3.644, 0.997, 6.627], [3.87, 9.921, 6.197], [9.304, 4.615, 6.188], [3.983, 3.454, 12.046], [1.226, 3.705, 5.436], [9.05, 5.808, 9.436], [8.78, 3.737, 11.585], [8.76, 9.914, 6.37], [3.258, 1.998, 5.38], [0.498, 10.456, 9.549], [4.044, 1.07, 14.988], [5.907, 2.023, 9.771], [1.827, 9.678, 15.073], [5.901, 3.611, 14.329], [2.073, 2.758, 8.304], [3.109, 0.103, 17.25], [3.21, 9.068, 23.033], [1.467, 3.725, 19.503], [8.466, 7.744, 21.097], [1.457, 7.954, 23.319], [1.472, 7.644, 21.258], [1.472, 0.065, 20.278], [9.926, 5.013, 15.815], [7.773, 10.142, 17.72], [6.684, 4.867, 19.172], [4.986, 2.418, 21.19], [8.475, 5.236, 20.952], [4.99, 3.717, 19.515], [3.205, 6.529, 20.705], [3.191, 2.421, 19.251], [10.208, 0.041, 24.421], [8.456, 4.138, 24.848], [4.955, 4.138, 24.855], [3.313, 7.975, 19.115], [8.459, 1.333, 24.796], [1.46, 9.392, 24.845], [5.405, 2.99, 17.339], [8.417, 2.416, 21.245], [1.451, 5.211, 20.811], [10.207, 9.068, 23.032], [8.456, 9.39, 24.847], [4.957, 6.581, 24.798], [3.209, 5.288, 24.424], [10.204, 1.291, 22.837], [3.21, 0.038, 24.424], [1.454, 6.582, 24.79], [8.506, 10.457, 20.323], [1.453, 1.334, 24.794], [10.266, 1.038, 20.761], [10.257, 6.486, 20.707], [1.682, 2.29, 15.264], [6.708, 0.039, 24.424], [3.21, 3.818, 23.033], [8.456, 2.703, 23.322], [3.234, 7.922, 16.463], [6.704, 3.819, 23.034], [3.209, 1.292, 22.842], [4.958, 9.389, 24.851], [9.951, 6.361, 17.316], [6.702, 6.542, 22.842], [6.155, 6.35, 14.634], [6.705, 9.07, 23.032], [1.534, 2.451, 21.227], [10.207, 6.541, 22.837], [8.456, 7.954, 23.321], [6.706, 5.287, 24.426], [3.19, 1.031, 20.713], [6.485, 7.908, 19.37], [8.313, 8.62, 19.084], [3.342, 4.978, 18.988], [3.935, 9.471, 15.324], [1.46, 4.14, 24.847], [3.209, 6.542, 22.84], [4.961, 1.332, 24.8], [4.973, 0.037, 20.167], [8.459, 6.58, 24.791], [8.454, 3.745, 19.575], [6.612, 6.374, 20.721], [10.208, 3.816, 23.032], [4.957, 7.951, 23.323], [1.459, 2.703, 23.32], [10.208, 5.288, 24.421], [3.056, 10.098, 12.952], [6.727, 0.997, 20.782], [4.88, 7.642, 21.284], [4.956, 2.701, 23.324], [6.706, 1.293, 22.84], [8.247, 7.188, 17.638], [7.726, 7.628, 13.034], [5.324, 8.743, 14.075], [0.339, 8.679, 14.175], [7.078, 1.823, 17.4], [6.893, 0.844, 15.642], [5.448, 9.422, 16.809], [8.538, 3.155, 17.458], [1.198, 3.446, 17.459], [3.218, 2.106, 16.668], [1.384, 7.007, 13.444], [4.976, 9.027, 18.834], [3.208, 6.014, 17.26], [9.939, 2.894, 12.321], [8.232, 4.992, 12.473], [5.787, 1.645, 14.147], [1.801, 8.627, 17.818], [0.002, 7.972, 16.038], [4.956, 4.849, 12.965], [6.071, 4.688, 16.028], [10.065, 5.078, 18.993], [3.728, 10.468, 11.131], [1.445, 6.576, 17.747], [10.232, 2.498, 19.457], [6.8, 2.273, 19.31], [7.572, 8.715, 15.346], [10.214, 3.061, 16.114], [10.22, 7.859, 19.124], [4.108, 4.969, 15.967], [2.111, 0.982, 13.927]]}, "structure_after_r2SCAN": {"cell_angstrom": [10.5, 10.5, 30.0], "elements": "O Si O Si O O O Si O O Si Si O O Si Si O Si O Si O O O O O O Si O O Si Si O Si O O O O O O O O O Si O Si Si Si Si O O O O O O O O Si Si O O O O Si Si O O Si O O O O Si O O Hf O Hf O O O O O O O Hf Hf O Hf O O O O O O O O O O O Hf O Hf O O O Hf Hf O Hf O Hf O O O O Hf O O O O O Hf Hf Hf O Hf O Hf O O O O O Hf Hf O Hf Hf Hf O Hf O Hf O O O O Po Mg O O O O Po O Mg Mg O O Mg Po O Mg Po O Po O O O O Po O O Mg", "tags": "100110101110011100010110001110011100100000011001011110001000101100111110121121111111111222122111222222212111222122212121222111112221211222211122111111111111111111111111111111", "positions_angstrom": [[3.716, 8.506, 10.837], [8.084, 5.656, 6.573], [2.458, 1.23, 7.769], [0.175, 1.471, 12.146], [4.313, 6.224, 9.861], [4.621, 7.228, 5.478], [2.37, 3.148, 9.843], [8.967, 0.831, 7.157], [3.719, 6.505, 12.307], [6.085, 8.226, 10.562], [2.512, 3.422, 11.463], [7.81, 8.662, 6.774], [7.625, 8.585, 8.408], [8.405, 6.756, 10.563], [2.088, 6.376, 12.101], [6.722, 9.297, 9.56], [8.011, 5.58, 8.201], [2.859, 3.557, 5.74], [8.404, 7.239, 6.246], [7.606, 6.418, 11.925], [5.014, 1.647, 7.216], [5.781, 0.94, 12.252], [4.939, 5.136, 20.787], [6.356, 9.006, 6.142], [0.539, 3.223, 7.938], [4.599, 8.04, 7.941], [6.723, 1.368, 11.033], [9.268, 4.341, 10.155], [5.998, 6.153, 11.789], [5.016, 5.669, 5.892], [3.93, 6.607, 8.368], [7.446, 10.496, 10.443], [1.229, 7.386, 9.217], [1.72, 4.794, 11.905], [9.648, 1.973, 6.209], [4.716, 5.544, 7.47], [1.978, 0.417, 10.049], [10.43, 6.488, 8.925], [6.643, 5.344, 5.808], [5.637, 10.237, 8.731], [2.336, 6.854, 8.125], [2.965, 3.714, 7.351], [6.07, 1.26, 8.363], [7.65, 2.596, 11.462], [4.79, 7.214, 11.072], [10.417, 3.417, 6.419], [4.815, 8.59, 6.412], [6.744, 7.89, 14.216], [9.85, 0.458, 8.452], [10.208, 0.533, 10.9], [0.16, 0.577, 13.473], [1.74, 2.083, 12.124], [1.537, 7.125, 10.782], [3.967, 4.629, 5.145], [7.546, 1.38, 7.715], [0.984, 8.976, 9.017], [7.008, 9.921, 16.206], [3.644, 0.997, 6.627], [3.87, 9.921, 6.197], [9.304, 4.615, 6.188], [3.972, 3.444, 12.063], [1.226, 3.705, 5.436], [9.057, 5.794, 9.425], [8.772, 3.736, 11.579], [8.76, 9.914, 6.37], [3.258, 1.998, 5.38], [0.491, 10.455, 9.548], [4.087, 1.064, 14.896], [5.902, 2.034, 9.761], [1.848, 9.702, 15.005], [5.981, 3.644, 14.263], [2.073, 2.758, 8.304], [3.154, 0.09, 17.166], [3.241, 9.015, 22.875], [1.496, 3.704, 19.36], [8.496, 7.708, 20.93], [1.489, 7.901, 23.16], [1.505, 7.614, 21.081], [1.505, 0.048, 20.074], [10.026, 5.027, 15.659], [7.836, 10.165, 17.593], [6.717, 4.859, 19.016], [5.016, 2.383, 21.03], [8.509, 5.204, 20.805], [5.027, 3.696, 19.373], [3.246, 6.501, 20.55], [3.222, 2.396, 19.09], [10.24, -0.012, 24.263], [8.488, 4.086, 24.689], [4.987, 4.085, 24.697], [3.36, 7.972, 18.996], [8.491, 1.28, 24.638], [1.492, 9.34, 24.687], [5.402, 3.022, 17.212], [8.459, 2.382, 21.081], [1.485, 5.181, 20.659], [10.239, 9.016, 22.874], [8.488, 9.338, 24.689], [4.989, 6.528, 24.64], [3.241, 5.235, 24.265], [10.236, 1.238, 22.679], [3.241, -0.015, 24.266], [1.486, 6.529, 24.632], [8.541, 10.434, 20.179], [1.485, 1.281, 24.636], [10.298, 1.02, 20.602], [10.296, 6.468, 20.553], [1.738, 2.328, 15.17], [6.74, -0.014, 24.266], [3.242, 3.766, 22.874], [8.488, 2.65, 23.163], [3.28, 7.935, 16.361], [6.735, 3.766, 22.876], [3.241, 1.239, 22.683], [4.99, 9.336, 24.693], [9.996, 6.38, 17.174], [6.734, 6.489, 22.684], [6.322, 6.398, 14.641], [6.737, 9.017, 22.873], [1.558, 2.408, 21.062], [10.239, 6.488, 22.679], [8.488, 7.901, 23.163], [6.738, 5.234, 24.267], [3.222, 1.001, 20.556], [6.518, 7.897, 19.219], [8.339, 8.61, 18.942], [3.384, 4.959, 18.819], [3.96, 9.465, 15.217], [1.492, 4.087, 24.689], [3.24, 6.489, 22.682], [4.993, 1.279, 24.642], [5.011, 0.027, 20.003], [8.491, 6.527, 24.633], [8.495, 3.736, 19.429], [6.644, 6.351, 20.567], [10.24, 3.764, 22.874], [4.989, 7.898, 23.164], [1.491, 2.65, 23.162], [10.24, 5.235, 24.262], [3.039, 10.093, 12.876], [6.764, 0.98, 20.628], [4.916, 7.602, 21.122], [4.988, 2.648, 23.166], [6.738, 1.24, 22.682], [8.274, 7.174, 17.485], [7.792, 7.659, 12.958], [5.372, 8.733, 13.982], [0.364, 8.708, 14.113], [7.105, 1.871, 17.262], [6.936, 0.902, 15.528], [5.51, 9.456, 16.675], [8.57, 3.2, 17.286], [1.249, 3.478, 17.328], [3.263, 2.086, 16.579], [1.373, 7.031, 13.415], [5.014, 9.016, 18.687], [3.218, 6.006, 17.089], [9.919, 2.901, 12.342], [8.228, 4.994, 12.46], [5.802, 1.684, 14.058], [1.849, 8.612, 17.741], [0.045, 8.02, 15.964], [4.919, 4.87, 12.973], [6.117, 4.728, 15.944], [10.103, 5.07, 18.85], [3.724, 10.474, 11.084], [1.486, 6.584, 17.643], [10.262, 2.461, 19.271], [6.839, 2.268, 19.16], [7.662, 8.815, 15.209], [10.269, 3.096, 15.994], [10.247, 7.859, 18.964], [4.177, 5.044, 15.763], [2.126, 0.983, 13.875]]}, "run_times": ["melt and quench of 2 cells with the learned potential PET-MAD, 64 runs (174 atoms): 2,159 to 5,844 s each on 4 vCPUs (AMD EPYC, Intel Xeon).", "r²SCAN relaxation, 128 runs (174 atoms): 508 to 2,954 s each on 16 vCPUs (AMD EPYC, Intel Xeon).", "HSE06 single point, 4 runs (174 atoms): 959 to 1,443 s each on 16 vCPUs (AMD EPYC)."]}